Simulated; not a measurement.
{"material": "Pt₅Ga₃ on InAs(110)", "family": "metallic compounds on III–V and II–VI semiconductors", "design": {"semiconductor": "InAs", "face": "(110)", "contact": "Pt5Ga3"}, "name": "Pt₅Ga₃ on InAs(110)", "semiconductor": "InAs", "semiconductor_face": "(110)", "contact": "Pt5Ga3", "contact_structure": "relaxed from COD 1523253", "contact_space_group": "Cmmm", "spin": "none, so any magnetic order is left out", "terminating_element": null, "segregated_element": null, "method": "Periodic cells of alternating semiconductor and contact, each with two interfaces and its own orientation of the contact, which takes the strain. The learned potential PET-MAD chose each cell's endings and arrangement. Our DFT code then relaxed all but the semiconductor's middle in r²SCAN (PAW, 480 eV). A barrier joins r²SCAN's Fermi level to the bulk's HSE06 band edges through the electrostatic potential in that middle, with spin–orbit coupling in the valence edge. It and the interface energy are means of the cell's two interfaces. The interface energy is against the bulk semiconductor and the strained contact, whose strain energy is the learned potential's, at the chemical potentials given, which are in the middle of any range that is left free, and against the pure element for any added atoms. That with no reservoir has each cell at the potentials that favour it least, of those that the two crystals allow. A relaxation has settled once its forces are under 0.12 eV/Å and the next step promises under 0.03 eV, or once they are under 0.35 eV/Å and two steps have gained under 0.03 eV.", "check_against_measurements": {"summary": "This method failed its comparison with measurements on such contacts. Against 47 published barriers of cleanly laid contacts on III–V crystals, nearly all pure metals and two on an antimony-covered face, it was 0.30 eV off (root mean square), and 0.19 eV too low on average. The difference between two contacts on one crystal was 0.22 eV off, which is worse than the 0.17 eV of predicting none, though the difference between two semiconductors under one metal did beat that. These compounds, the ordered alloys and interface energies are unchecked. So these values are this method's, and aren't known to be a real contact's.", "properties": {}}, "notes": ["arsenic's chemical potential is against its layers as r²SCAN relaxed them, which lie much further apart than in grey arsenic", "every interface is clean and at 0 K; the search lets the outer 3 to 4 Å of each crystal mix, which for a reactive metal can take up most or all of the contact, as that may be only 11 Å thick", "the search is short and can miss the lowest arrangement, and the barriers have no image lowering or band bending", "the k-mesh is shifted to leave out the zone's centre, so states at a band's very edge aren't sampled; a negative barrier means that the Fermi level lies in the band, and its size is rough", "VASP supplied the band edges' small steps from the k-mesh to the true extrema, and the spin–orbit shift"], "caution": "Some of these results are doubtful; see the notes after them.", "electron_barrier_eV": -0.41, "hole_barrier_eV": 0.66, "hse06_band_gap_eV": 0.25, "interface_energy_J_per_m2": 0.56, "interface_energy_with_no_reservoir_J_per_m2": 0.76, "values_are": "means over the cells", "cells_without_a_result": 0, "barrier_standard_error_eV": 0.08, "barrier_standard_error_is": "from the 0.14 eV by which such a contact's cells usually scatter", "chemical_potentials_against_the_elements_eV": {"In": -0.39, "As": -0.39, "Pt": -0.47, "Ga": -0.78}, "cells": [{"contact_face": "(201)", "contact_strains_percent": [-2.9, -6.8], "area_angstrom2": 79.1, "formula": "As36Ga30In36Pt51", "electron_barrier_eV": -0.48, "hole_barrier_eV": 0.73, "interface_energy_J_per_m2": 0.53, "rough_electron_barriers_at_the_semiconductors_upper_and_lower_faces_from_the_field_in_its_middle_eV": [-0.42, -0.55], "k_mesh": [4, 4, 1], "largest_force_eV_per_angstrom": 0.095, "relaxation_settled": true, "thickest_mixed_layer_angstrom": 0.0, "contact_atoms": 81, "contact_atoms_over_3.6_angstrom_from_the_semiconductors": 55, "structure_from_the_learned_potential": {"lattice_angstrom": [[4.319, 6.108, 0.0], [-8.638, 6.108, 0.0], [-2.629, -2.361, 41.288]], "species": ["Ga", "Ga", "Pt", "Pt", "Ga", "Pt", "Ga", "Pt", "Pt", "Pt", "Ga", "Ga", "Pt", "Pt", "Pt", "Pt", "Ga", "Ga", "Ga", "Ga", "Pt", "Pt", "Pt", "Pt", "In", "As", "In", "As", "As", "In", "As", "In", "As", "In", "In", "As", "In", "As", "As", "In", "As", "In", "In", "As", "In", "As", "In", "As", "In", "As", "In", "As", "In", "As", "In", "As", "In", "As", "In", "As", "In", "As", "In", "As", "In", "As", "In", "As", "In", "As", "In", "As", "In", "As", "In", "As", "In", "As", "In", "In", "As", "As", "As", "In", "As", "As", "In", "In", "In", "As", "As", "As", "In", "In", "As", "In", "Pt", "Pt", "Pt", "Pt", "Pt", "Ga", "Pt", "Ga", "Pt", "Pt", "Pt", "Pt", "Pt", "Ga", "Ga", "Ga", "Ga", "Pt", "Pt", "Pt", "Pt", "Ga", "Ga", "Pt", "Pt", "Pt", "Pt", "Pt", "Pt", "Ga", "Ga", "Ga", "Ga", "Pt", "Pt", "Pt", "Pt", "Ga", "Ga", "Pt", "Pt", "Pt", "Pt", "Pt", "Pt", "Ga", "Ga", "Ga", "Ga", "Pt", "Pt", "Pt", "Pt", "Ga", "Ga", "Pt", "Pt"], "cartesian_positions_angstrom": [[-4.52, 4.002, -16.996], [-2.671, 6.621, -16.805], [-4.651, 8.3, -16.914], [-2.414, 2.163, -16.937], [-0.506, 0.452, -16.918], [-0.108, 5.251, -16.82], [2.104, 4.073, -16.679], [-6.904, 5.294, -16.891], [-0.552, 7.761, -15.753], [-7.018, 7.816, -15.667], [-2.604, 9.128, -15.414], [-0.456, 2.994, -15.367], [-4.755, 6.011, -15.388], [-2.482, 4.401, -15.246], [2.007, 6.248, -15.102], [-4.621, 10.405, -14.871], [-0.453, 5.586, -14.285], [-6.883, 5.578, -14.101], [-2.947, 2.328, -13.93], [-4.913, 8.128, -13.911], [-2.631, 6.912, -13.86], [-5.032, 3.741, -13.798], [1.425, 4.042, -13.537], [-0.014, 1.218, -13.501], [3.589, 5.08, -12.258], [-6.722, 8.106, -12.173], [-4.055, 5.541, -12.17], [-1.325, 8.071, -12.169], [-1.869, 1.63, -11.842], [0.467, 5.928, -11.691], [-4.355, 10.523, -9.803], [-2.095, 9.146, -9.85], [-4.282, 4.669, -9.714], [-2.106, 3.154, -9.659], [-6.54, 9.027, -9.613], [0.06, 4.604, -9.513], [-4.364, 12.137, -7.614], [-2.141, 7.707, -7.617], [-2.131, 1.543, -7.579], [-4.262, 6.149, -7.518], [-6.506, 7.516, -7.507], [0.006, 6.203, -7.445], [-2.16, 9.162, -5.399], [-4.319, 4.581, -5.399], [-6.478, 9.162, -5.399], [-4.319, 10.689, -5.399], [-2.16, 3.054, -5.399], [0.0, 4.581, -5.399], [-4.319, 6.108, -3.239], [-2.16, 7.635, -3.239], [-8.638, 6.108, -3.239], [-6.478, 7.635, -3.239], [0.0, 6.108, -3.239], [-2.16, 1.527, -3.239], [-2.16, 9.162, -1.08], [-4.319, 4.581, -1.08], [-6.478, 9.162, -1.08], [-4.319, 10.689, -1.08], [-2.16, 3.054, -1.08], [0.0, 4.581, -1.08], [-4.319, 6.108, 1.08], [-2.16, 7.635, 1.08], [-8.638, 6.108, 1.08], [-6.478, 7.635, 1.08], [0.0, 6.108, 1.08], [-2.16, 1.527, 1.08], [-2.16, 9.162, 3.239], [-4.319, 4.581, 3.239], [-6.478, 9.162, 3.239], [-4.319, 10.689, 3.239], [-2.16, 3.054, 3.239], [0.0, 4.581, 3.239], [-4.319, 6.108, 5.399], [-2.16, 7.635, 5.399], [-8.638, 6.108, 5.399], [-6.478, 7.635, 5.399], [0.0, 6.108, 5.399], [-2.16, 1.527, 5.399], [-6.467, 9.176, 7.521], [-2.207, 3.074, 7.531], [-0.011, 4.536, 7.568], [-4.328, 4.612, 7.564], [-4.292, 10.643, 7.509], [-2.121, 9.145, 7.592], [-6.47, 7.642, 9.661], [2.106, 7.611, 9.682], [-0.05, 6.077, 9.687], [-0.015, 0.076, 9.539], [-4.263, 6.167, 9.696], [-2.121, 7.676, 9.843], [-4.253, 10.683, 11.702], [-4.228, 4.43, 11.706], [-6.572, 8.854, 11.985], [-2.095, 2.198, 12.214], [-0.274, 5.375, 12.408], [-1.589, 8.311, 12.428], [0.031, 0.53, 12.899], [-6.432, 4.79, 12.981], [-4.109, 8.792, 13.264], [0.031, 3.266, 13.632], [-2.448, 4.719, 13.469], [-4.399, 6.264, 13.645], [0.317, 7.286, 14.005], [2.467, 5.848, 14.186], [-6.395, 7.588, 14.414], [-2.431, 7.223, 15.05], [-4.615, 3.889, 15.089], [-0.233, 1.279, 15.553], [1.85, 3.966, 15.606], [-2.246, 2.733, 15.261], [-6.876, 5.217, 15.395], [-0.349, 5.216, 15.444], [-4.385, 8.823, 15.717], [-4.784, 6.36, 16.582], [1.655, 6.57, 16.685], [-2.479, 4.834, 16.583], [-4.579, 11.098, 16.854], [-0.379, 7.939, 16.674], [-6.807, 7.827, 17.059], [-0.191, 3.258, 17.473], [-2.268, 9.382, 17.141], [-2.76, 2.764, 18.348], [-4.704, 8.775, 18.35], [-0.6, 5.84, 18.28], [-6.871, 5.698, 18.505], [-0.614, 0.91, 18.468], [-2.833, 6.961, 18.275], [1.938, 4.435, 18.341], [-4.572, 4.491, 18.46], [-7.125, 8.238, 19.664], [-0.732, 8.173, 19.688], [-4.803, 6.653, 20.013], [1.561, 6.515, 19.729], [-0.513, 3.584, 19.964], [-2.723, 9.54, 19.935], [-2.528, 4.968, 20.131], [-4.707, 10.981, 20.158], [-4.907, 4.325, 21.392], [1.526, 4.37, 21.4], [-2.693, 7.353, 21.53], [-0.676, 1.282, 21.27], [-2.981, 2.538, 21.29], [-5.145, 8.698, 21.513], [-0.411, 6.158, 21.491], [-6.943, 6.105, 21.351], [-0.904, 3.731, 22.559], [-3.063, 9.882, 22.566], [-7.288, 8.182, 22.871], [-0.643, 8.319, 23.056], [-2.906, 5.1, 22.88], [-5.021, 11.331, 22.911], [-4.889, 6.557, 23.161], [1.642, 6.626, 23.105]]}, "structure_relaxed_in_r2scan": {"lattice_angstrom": [[4.319, 6.108, 0.0], [-8.638, 6.108, 0.0], [-2.667, -2.32, 41.306]], "species": ["Ga", "Ga", "Pt", "Pt", "Ga", "Pt", "Ga", "Pt", "Pt", "Pt", "Ga", "Ga", "Pt", "Pt", "Pt", "Pt", "Ga", "Ga", "Ga", "Ga", "Pt", "Pt", "Pt", "Pt", "In", "As", "In", "As", "As", "In", "As", "In", "As", "In", "In", "As", "In", "As", "As", "In", "As", "In", "In", "As", "In", "As", "In", "As", "In", "As", "In", "As", "In", "As", "In", "As", "In", "As", "In", "As", "In", "As", "In", "As", "In", "As", "In", "As", "In", "As", "In", "As", "In", "As", "In", "As", "In", "As", "In", "In", "As", "As", "As", "In", "As", "As", "In", "In", "In", "As", "As", "As", "In", "In", "As", "In", "Pt", "Pt", "Pt", "Pt", "Pt", "Ga", "Pt", "Ga", "Pt", "Pt", "Pt", "Pt", "Pt", "Ga", "Ga", "Ga", "Ga", "Pt", "Pt", "Pt", "Pt", "Ga", "Ga", "Pt", "Pt", "Pt", "Pt", "Pt", "Pt", "Ga", "Ga", "Ga", "Ga", "Pt", "Pt", "Pt", "Pt", "Ga", "Ga", "Pt", "Pt", "Pt", "Pt", "Pt", "Pt", "Ga", "Ga", "Ga", "Ga", "Pt", "Pt", "Pt", "Pt", "Ga", "Ga", "Pt", "Pt"], "cartesian_positions_angstrom": [[-4.477, 4.004, -17.012], [-2.653, 6.588, -16.832], [-4.624, 8.287, -16.923], [-2.449, 2.144, -16.994], [-0.511, 0.428, -16.934], [-0.103, 5.249, -16.815], [2.099, 4.054, -16.773], [-6.911, 5.325, -16.928], [-0.524, 7.763, -15.732], [-6.974, 7.851, -15.649], [-2.596, 9.112, -15.371], [-0.47, 2.961, -15.355], [-4.762, 6.019, -15.411], [-2.464, 4.391, -15.287], [1.997, 6.276, -15.105], [-4.632, 10.416, -14.96], [-0.467, 5.57, -14.288], [-6.888, 5.557, -14.131], [-2.931, 2.365, -13.904], [-4.918, 8.129, -13.916], [-2.631, 6.912, -13.862], [-5.019, 3.767, -13.79], [1.418, 4.02, -13.54], [0.003, 1.231, -13.489], [3.577, 5.069, -12.315], [-6.718, 8.095, -12.142], [-4.06, 5.559, -12.151], [-1.33, 8.078, -12.166], [-1.871, 1.627, -11.827], [0.458, 5.953, -11.705], [-4.367, 10.541, -9.818], [-2.115, 9.138, -9.86], [-4.3, 4.659, -9.677], [-2.114, 3.153, -9.672], [-6.541, 9.027, -9.615], [0.056, 4.607, -9.519], [-4.369, 12.13, -7.636], [-2.143, 7.711, -7.6], [-2.132, 1.55, -7.564], [-4.264, 6.149, -7.519], [-6.511, 7.525, -7.49], [0.003, 6.2, -7.467], [-2.16, 9.162, -5.399], [-4.319, 4.581, -5.399], [-6.478, 9.162, -5.399], [-4.319, 10.689, -5.399], [-2.16, 3.054, -5.399], [0.0, 4.581, -5.399], [-4.319, 6.108, -3.239], [-2.16, 7.635, -3.239], [-8.638, 6.108, -3.239], [-6.478, 7.635, -3.239], [0.0, 6.108, -3.239], [-2.16, 1.527, -3.239], [-2.16, 9.162, -1.08], [-4.319, 4.581, -1.08], [-6.478, 9.162, -1.08], [-4.319, 10.689, -1.08], [-2.16, 3.054, -1.08], [0.0, 4.581, -1.08], [-4.319, 6.108, 1.08], [-2.16, 7.635, 1.08], [-8.638, 6.108, 1.08], [-6.478, 7.635, 1.08], [0.0, 6.108, 1.08], [-2.16, 1.527, 1.08], [-2.16, 9.162, 3.239], [-4.319, 4.581, 3.239], [-6.478, 9.162, 3.239], [-4.319, 10.689, 3.239], [-2.16, 3.054, 3.239], [0.0, 4.581, 3.239], [-4.319, 6.108, 5.399], [-2.16, 7.635, 5.399], [-8.638, 6.108, 5.399], [-6.478, 7.635, 5.399], [0.0, 6.108, 5.399], [-2.16, 1.527, 5.399], [-6.468, 9.193, 7.514], [-2.212, 3.076, 7.554], [-0.016, 4.548, 7.555], [-4.323, 4.64, 7.576], [-4.286, 10.646, 7.483], [-2.106, 9.15, 7.606], [-6.482, 7.655, 9.622], [2.114, 7.61, 9.685], [-0.045, 6.064, 9.705], [-0.012, 0.067, 9.527], [-4.264, 6.19, 9.751], [-2.105, 7.686, 9.835], [-4.194, 10.66, 11.63], [-4.23, 4.388, 11.674], [-6.602, 8.792, 11.987], [-2.073, 2.128, 12.259], [-0.255, 5.342, 12.372], [-1.619, 8.289, 12.46], [0.051, 0.456, 12.915], [-6.395, 4.765, 12.959], [-4.151, 8.776, 13.206], [0.028, 3.273, 13.633], [-2.425, 4.714, 13.447], [-4.393, 6.256, 13.657], [0.286, 7.242, 13.996], [2.524, 5.822, 14.238], [-6.406, 7.596, 14.444], [-2.431, 7.208, 15.088], [-4.588, 3.902, 15.104], [-0.236, 1.31, 15.569], [1.839, 3.957, 15.657], [-2.26, 2.747, 15.265], [-6.864, 5.22, 15.355], [-0.385, 5.191, 15.47], [-4.395, 8.829, 15.676], [-4.796, 6.384, 16.559], [1.629, 6.578, 16.648], [-2.52, 4.849, 16.625], [-4.554, 11.105, 16.821], [-0.385, 7.95, 16.715], [-6.818, 7.835, 17.078], [-0.218, 3.287, 17.471], [-2.279, 9.406, 17.107], [-2.751, 2.781, 18.382], [-4.701, 8.788, 18.344], [-0.619, 5.847, 18.308], [-6.88, 5.698, 18.53], [-0.597, 0.892, 18.445], [-2.827, 6.981, 18.271], [1.953, 4.426, 18.342], [-4.577, 4.488, 18.447], [-7.138, 8.247, 19.652], [-0.728, 8.183, 19.686], [-4.79, 6.646, 19.984], [1.581, 6.51, 19.688], [-0.538, 3.566, 19.973], [-2.718, 9.543, 19.921], [-2.531, 4.971, 20.206], [-4.71, 10.959, 20.247], [-4.946, 4.346, 21.382], [1.475, 4.394, 21.414], [-2.706, 7.376, 21.532], [-0.709, 1.29, 21.286], [-2.986, 2.532, 21.284], [-5.122, 8.677, 21.498], [-0.406, 6.168, 21.483], [-6.929, 6.098, 21.34], [-0.886, 3.693, 22.627], [-3.058, 9.884, 22.605], [-7.245, 8.156, 22.821], [-0.614, 8.324, 23.029], [-2.897, 5.096, 22.875], [-5.026, 11.327, 22.91], [-4.852, 6.57, 23.249], [1.646, 6.6, 23.219]]}}, {"contact_face": "(110)", "contact_strains_percent": [-3.6, -5.5], "area_angstrom2": 79.1, "formula": "As36Ga24In37Pt46", "electron_barrier_eV": -0.45, "hole_barrier_eV": 0.7, "interface_energy_J_per_m2": 0.52, "rough_electron_barriers_at_the_semiconductors_upper_and_lower_faces_from_the_field_in_its_middle_eV": [-0.53, -0.38], "k_mesh": [4, 4, 1], "largest_force_eV_per_angstrom": 0.083, "relaxation_settled": true, "thickest_mixed_layer_angstrom": 0.0, "contact_atoms": 70, "contact_atoms_over_3.6_angstrom_from_the_semiconductors": 45, "structure_from_the_learned_potential": {"lattice_angstrom": [[4.319, 6.108, 0.0], [-8.638, 6.108, 0.0], [0.235, -2.864, 39.527]], "species": ["Ga", "Pt", "Pt", "Pt", "Pt", "Ga", "Ga", "Ga", "Pt", "Pt", "Pt", "Pt", "Ga", "Ga", "Ga", "Pt", "Ga", "Pt", "Pt", "Pt", "Pt", "Pt", "Pt", "Pt", "In", "In", "As", "As", "As", "In", "As", "As", "In", "In", "In", "As", "In", "As", "In", "As", "As", "In", "In", "As", "In", "As", "In", "As", "In", "As", "In", "As", "In", "As", "In", "As", "In", "As", "In", "As", "In", "As", "In", "As", "In", "As", "In", "As", "In", "As", "In", "As", "In", "As", "In", "As", "In", "As", "As", "In", "As", "In", "In", "As", "In", "As", "In", "As", "In", "As", "As", "In", "As", "In", "In", "In", "As", "Pt", "Ga", "Pt", "Pt", "Pt", "Pt", "Pt", "Ga", "Ga", "Pt", "Ga", "Pt", "Pt", "Pt", "Ga", "Ga", "Ga", "Ga", "Pt", "Pt", "Pt", "Pt", "Pt", "Pt", "Pt", "Pt", "Ga", "Ga", "Ga", "Ga", "Pt", "Pt", "Pt", "Pt", "Pt", "Pt", "Pt", "Pt", "Ga", "Ga", "Ga", "Ga", "Pt", "Pt", "Pt", "Pt"], "cartesian_positions_angstrom": [[3.961, 6.375, -16.996], [-0.462, 4.749, -16.905], [-4.703, 7.578, -16.86], [1.713, 7.861, -16.848], [-2.398, 10.971, -16.784], [1.773, 3.076, -16.79], [-4.552, 3.34, -16.611], [-2.58, 6.036, -16.577], [2.027, 5.314, -15.824], [-0.283, 2.38, -15.608], [-2.276, 8.357, -15.671], [-4.45, 5.307, -15.092], [-4.408, 9.67, -15.174], [0.173, 6.643, -14.927], [-6.274, 6.958, -14.895], [-8.462, 5.957, -14.597], [-2.022, 3.689, -14.384], [1.961, 3.211, -14.054], [-0.001, 8.895, -13.802], [-2.054, 6.158, -13.813], [-2.393, 10.241, -13.543], [-4.289, 7.895, -13.248], [2.209, 5.86, -13.094], [-0.356, 2.166, -12.839], [-0.119, 4.853, -12.347], [-4.534, 5.352, -12.307], [-2.028, 8.185, -12.269], [1.655, 7.961, -12.163], [-6.458, 8.02, -11.938], [-3.846, 11.829, -11.903], [-4.301, 4.609, -9.769], [-0.081, 4.561, -9.714], [-2.203, 2.993, -9.689], [-2.087, 9.126, -9.657], [2.166, 3.204, -9.63], [-4.232, 10.685, -9.604], [-4.334, 6.111, -7.562], [-6.452, 7.664, -7.57], [-0.016, 6.081, -7.553], [2.145, 7.582, -7.553], [-2.156, 7.592, -7.543], [-8.596, 6.155, -7.504], [-2.16, 9.162, -5.399], [-4.319, 4.581, -5.399], [-6.478, 9.162, -5.399], [-4.319, 10.689, -5.399], [-2.16, 3.054, -5.399], [0.0, 4.581, -5.399], [-4.319, 6.108, -3.239], [-2.16, 7.635, -3.239], [-8.638, 6.108, -3.239], [-6.478, 7.635, -3.239], [0.0, 6.108, -3.239], [-2.16, 1.527, -3.239], [-2.16, 9.162, -1.08], [-4.319, 4.581, -1.08], [-6.478, 9.162, -1.08], [-4.319, 10.689, -1.08], [-2.16, 3.054, -1.08], [0.0, 4.581, -1.08], [-4.319, 6.108, 1.08], [-2.16, 7.635, 1.08], [-8.638, 6.108, 1.08], [-6.478, 7.635, 1.08], [0.0, 6.108, 1.08], [-2.16, 1.527, 1.08], [-2.16, 9.162, 3.239], [-4.319, 4.581, 3.239], [-6.478, 9.162, 3.239], [-4.319, 10.689, 3.239], [-2.16, 3.054, 3.239], [0.0, 4.581, 3.239], [-4.319, 6.108, 5.399], [-2.16, 7.635, 5.399], [-8.638, 6.108, 5.399], [-6.478, 7.635, 5.399], [0.0, 6.108, 5.399], [-2.16, 1.527, 5.399], [0.031, 4.46, 7.466], [-2.24, 9.222, 7.479], [-4.355, 4.534, 7.518], [-2.172, 3.039, 7.539], [-6.403, 9.125, 7.606], [-4.332, 10.779, 7.682], [-0.013, 6.086, 9.466], [-2.217, 7.539, 9.475], [-4.368, 6.009, 9.663], [2.106, 7.638, 9.694], [-0.002, 0.114, 9.884], [-6.46, 7.781, 9.972], [-0.521, 5.055, 11.846], [-1.763, 8.506, 11.836], [-4.42, 4.442, 11.874], [-2.639, 2.412, 12.158], [1.146, 3.111, 12.378], [-4.88, 7.608, 12.41], [-4.463, 11.958, 12.686], [-0.106, 6.852, 13.564], [-2.188, 5.493, 13.845], [-6.993, 6.874, 13.921], [-5.21, 9.928, 13.925], [-0.88, 1.83, 14.033], [-2.891, 7.936, 14.121], [-4.599, 5.387, 14.151], [1.984, 5.819, 14.373], [-0.722, 9.086, 14.791], [-2.768, 10.57, 15.15], [1.4, 2.97, 15.33], [-0.571, 4.509, 15.473], [-5.105, 7.713, 15.747], [1.291, 7.854, 15.811], [-2.904, 4.143, 16.218], [-7.239, 6.535, 16.594], [-0.751, 6.753, 16.6], [-4.736, 10.06, 16.597], [1.723, 5.237, 16.853], [-0.519, 2.077, 16.837], [-2.677, 8.378, 16.891], [-5.032, 5.214, 16.925], [-2.464, 5.764, 18.062], [-6.652, 8.778, 17.98], [-0.193, 8.84, 18.082], [-4.585, 11.887, 18.288], [-0.361, 4.301, 18.269], [-4.612, 7.356, 18.347], [1.85, 7.378, 18.455], [-2.482, 10.384, 18.57], [-0.316, 2.198, 19.672], [-4.654, 5.175, 19.711], [1.684, 4.948, 19.713], [-2.556, 8.069, 19.735], [-2.514, 3.636, 19.803], [-6.814, 6.724, 19.876], [-0.386, 6.555, 19.702], [-4.745, 9.59, 19.873], [-2.52, 5.904, 21.181], [1.689, 2.851, 21.157], [-0.384, 8.877, 20.893], [3.877, 5.925, 21.011], [-0.516, 4.433, 21.556], [-4.642, 7.318, 21.551], [1.732, 7.4, 21.271], [-2.517, 10.46, 21.282]]}, "structure_relaxed_in_r2scan": {"lattice_angstrom": [[4.319, 6.108, 0.0], [-8.638, 6.108, 0.0], [0.299, -2.853, 39.552]], "species": ["Ga", "Pt", "Pt", "Pt", "Pt", "Ga", "Ga", "Ga", "Pt", "Pt", "Pt", "Pt", "Ga", "Ga", "Ga", "Pt", "Ga", "Pt", "Pt", "Pt", "Pt", "Pt", "Pt", "Pt", "In", "In", "As", "As", "As", "In", "As", "As", "In", "In", "In", "As", "In", "As", "In", "As", "As", "In", "In", "As", "In", "As", "In", "As", "In", "As", "In", "As", "In", "As", "In", "As", "In", "As", "In", "As", "In", "As", "In", "As", "In", "As", "In", "As", "In", "As", "In", "As", "In", "As", "In", "As", "In", "As", "As", "In", "As", "In", "In", "As", "In", "As", "In", "As", "In", "As", "As", "In", "As", "In", "In", "In", "As", "Pt", "Ga", "Pt", "Pt", "Pt", "Pt", "Pt", "Ga", "Ga", "Pt", "Ga", "Pt", "Pt", "Pt", "Ga", "Ga", "Ga", "Ga", "Pt", "Pt", "Pt", "Pt", "Pt", "Pt", "Pt", "Pt", "Ga", "Ga", "Ga", "Ga", "Pt", "Pt", "Pt", "Pt", "Pt", "Pt", "Pt", "Pt", "Ga", "Ga", "Ga", "Ga", "Pt", "Pt", "Pt", "Pt"], "cartesian_positions_angstrom": [[3.962, 6.358, -17.002], [-0.489, 4.689, -16.919], [-4.723, 7.534, -16.88], [1.753, 7.854, -16.878], [-2.379, 10.963, -16.795], [1.735, 3.041, -16.825], [-4.559, 3.287, -16.628], [-2.58, 6.02, -16.597], [2.013, 5.278, -15.854], [-0.278, 2.351, -15.562], [-2.259, 8.318, -15.665], [-4.422, 5.243, -15.124], [-4.415, 9.644, -15.234], [0.133, 6.657, -14.981], [-6.237, 6.933, -14.882], [-8.436, 5.91, -14.616], [-2.043, 3.712, -14.429], [1.967, 3.197, -14.034], [0.038, 8.872, -13.704], [-2.103, 6.159, -13.756], [-2.36, 10.214, -13.567], [-4.287, 7.954, -13.244], [2.206, 5.937, -13.181], [-0.402, 2.2, -12.805], [-0.098, 4.883, -12.369], [-4.499, 5.353, -12.329], [-2.005, 8.168, -12.237], [1.649, 7.939, -12.051], [-6.468, 7.991, -11.945], [-3.865, 11.807, -11.935], [-4.313, 4.639, -9.756], [-0.081, 4.595, -9.701], [-2.201, 3.034, -9.657], [-2.089, 9.133, -9.673], [2.157, 3.222, -9.674], [-4.238, 10.698, -9.604], [-4.34, 6.125, -7.569], [-6.455, 7.693, -7.575], [-0.013, 6.094, -7.555], [2.149, 7.596, -7.531], [-2.157, 7.611, -7.533], [-8.59, 6.163, -7.515], [-2.16, 9.162, -5.399], [-4.319, 4.581, -5.399], [-6.478, 9.162, -5.399], [-4.319, 10.689, -5.399], [-2.16, 3.054, -5.399], [0.0, 4.581, -5.399], [-4.319, 6.108, -3.239], [-2.16, 7.635, -3.239], [-8.638, 6.108, -3.239], [-6.478, 7.635, -3.239], [0.0, 6.108, -3.239], [-2.16, 1.527, -3.239], [-2.16, 9.162, -1.08], [-4.319, 4.581, -1.08], [-6.478, 9.162, -1.08], [-4.319, 10.689, -1.08], [-2.16, 3.054, -1.08], [0.0, 4.581, -1.08], [-4.319, 6.108, 1.08], [-2.16, 7.635, 1.08], [-8.638, 6.108, 1.08], [-6.478, 7.635, 1.08], [0.0, 6.108, 1.08], [-2.16, 1.527, 1.08], [-2.16, 9.162, 3.239], [-4.319, 4.581, 3.239], [-6.478, 9.162, 3.239], [-4.319, 10.689, 3.239], [-2.16, 3.054, 3.239], [0.0, 4.581, 3.239], [-4.319, 6.108, 5.399], [-2.16, 7.635, 5.399], [-8.638, 6.108, 5.399], [-6.478, 7.635, 5.399], [0.0, 6.108, 5.399], [-2.16, 1.527, 5.399], [0.027, 4.469, 7.453], [-2.244, 9.216, 7.498], [-4.362, 4.54, 7.507], [-2.181, 3.048, 7.551], [-6.415, 9.112, 7.613], [-4.344, 10.778, 7.67], [-0.008, 6.066, 9.5], [-2.221, 7.518, 9.473], [-4.383, 6.0, 9.676], [2.107, 7.628, 9.677], [0.004, 0.113, 9.884], [-6.459, 7.781, 9.939], [-0.562, 4.99, 11.837], [-1.796, 8.498, 11.84], [-4.449, 4.427, 11.854], [-2.652, 2.423, 12.147], [1.175, 3.112, 12.401], [-4.873, 7.622, 12.437], [-4.468, 11.957, 12.655], [-0.126, 6.83, 13.516], [-2.218, 5.548, 13.946], [-7.024, 6.863, 13.919], [-5.166, 9.979, 13.91], [-0.897, 1.791, 14.042], [-2.893, 7.982, 14.166], [-4.634, 5.396, 14.131], [1.927, 5.776, 14.368], [-0.714, 9.096, 14.801], [-2.758, 10.585, 15.213], [1.392, 2.969, 15.357], [-0.565, 4.518, 15.488], [-5.117, 7.743, 15.709], [1.278, 7.85, 15.75], [-2.886, 4.105, 16.277], [-7.22, 6.56, 16.637], [-0.721, 6.764, 16.656], [-4.736, 10.055, 16.633], [1.744, 5.278, 16.854], [-0.536, 2.075, 16.847], [-2.69, 8.368, 16.909], [-5.004, 5.247, 16.916], [-2.438, 5.753, 18.064], [-6.658, 8.799, 17.994], [-0.178, 8.857, 18.072], [-4.56, 11.886, 18.304], [-0.36, 4.295, 18.255], [-4.631, 7.37, 18.341], [1.858, 7.391, 18.476], [-2.453, 10.376, 18.577], [-0.319, 2.205, 19.665], [-4.644, 5.201, 19.69], [1.67, 4.955, 19.681], [-2.588, 8.045, 19.729], [-2.518, 3.654, 19.855], [-6.806, 6.748, 19.948], [-0.39, 6.567, 19.718], [-4.75, 9.595, 19.916], [-2.472, 5.898, 21.221], [1.699, 2.877, 21.178], [-0.375, 8.864, 20.867], [3.89, 5.917, 20.986], [-0.451, 4.409, 21.577], [-4.587, 7.299, 21.591], [1.753, 7.392, 21.289], [-2.465, 10.432, 21.278]]}}, {"contact_face": "(021)", "contact_strains_percent": [-0.1, -6.2], "area_angstrom2": 79.1, "formula": "As41Ga29In42Pt44", "electron_barrier_eV": -0.28, "hole_barrier_eV": 0.53, "interface_energy_J_per_m2": 0.62, "k_mesh": [4, 4, 1], "largest_force_eV_per_angstrom": 0.066, "relaxation_settled": true, "thickest_mixed_layer_angstrom": 3.0, "contact_atoms": 73, "contact_atoms_over_3.6_angstrom_from_the_semiconductors": 40, "structure_from_the_learned_potential": {"lattice_angstrom": [[4.319, 6.108, 0.0], [-8.638, 6.108, 0.0], [0.961, -5.445, 44.064]], "species": ["Ga", "Ga", "Ga", "Ga", "Ga", "Ga", "Pt", "Pt", "Pt", "Pt", "Pt", "Pt", "Pt", "Pt", "Ga", "In", "Pt", "In", "As", "Ga", "Ga", "Pt", "Pt", "In", "Pt", "As", "As", "Pt", "In", "In", "As", "In", "As", "As", "As", "As", "In", "In", "As", "In", "In", "In", "As", "As", "In", "As", "In", "As", "In", "As", "In", "As", "In", "As", "In", "As", "In", "As", "In", "As", "In", "As", "In", "As", "In", "As", "In", "As", "In", "As", "In", "As", "In", "As", "In", "As", "In", "As", "In", "As", "In", "As", "As", "In", "In", "In", "As", "As", "In", "As", "In", "As", "In", "As", "As", "In", "In", "As", "As", "In", "In", "As", "Pt", "Pt", "In", "Pt", "In", "As", "Ga", "Pt", "Ga", "Ga", "Pt", "Pt", "Pt", "Pt", "Ga", "Pt", "Pt", "Pt", "Pt", "Pt", "Ga", "Ga", "Ga", "Ga", "Ga", "Ga", "Ga", "Ga", "Pt", "Pt", "Pt", "Pt", "Pt", "Pt", "Pt", "Pt", "Ga", "Ga", "Pt", "Pt", "Ga", "Ga", "Ga", "Ga", "Pt", "Pt", "Pt", "Pt", "Pt", "Pt", "Pt", "Pt", "Ga", "Ga"], "cartesian_positions_angstrom": [[3.469, 6.394, -18.87], [-0.878, 4.57, -19.828], [-3.285, 6.435, -19.378], [1.448, 8.556, -18.463], [-6.456, 6.197, -18.614], [-4.178, 9.109, -18.432], [-0.361, 6.923, -18.315], [-0.445, 2.833, -17.792], [-2.318, 4.898, -17.667], [-4.437, 6.794, -17.235], [2.168, 5.84, -16.821], [-6.293, 8.8, -16.993], [-2.382, 10.275, -17.053], [-8.061, 6.619, -16.697], [0.049, 10.542, -16.158], [-2.022, 7.646, -16.24], [0.719, 8.118, -16.051], [-0.163, 4.907, -16.053], [-4.746, 10.453, -15.957], [-1.235, 1.706, -15.377], [-6.48, 7.019, -14.794], [-4.019, 6.553, -14.54], [-5.792, 4.518, -14.132], [-3.746, 2.907, -13.57], [-5.371, 9.392, -13.786], [-2.952, 8.685, -13.647], [0.823, 4.049, -13.747], [0.136, 1.663, -13.304], [-4.256, 11.413, -12.425], [-4.642, 5.852, -11.954], [-2.039, 1.738, -11.972], [0.272, 5.958, -11.901], [-2.221, 7.274, -11.756], [-6.332, 7.962, -11.926], [-4.391, 4.48, -9.715], [-4.244, 10.698, -9.821], [-2.139, 3.096, -9.686], [-2.201, 9.02, -9.691], [0.009, 4.633, -9.641], [2.186, 3.154, -9.625], [-4.352, 6.065, -7.577], [-4.284, 12.204, -7.599], [2.193, 7.635, -7.564], [-2.193, 7.581, -7.508], [0.013, 6.154, -7.502], [-6.463, 7.639, -7.558], [-2.16, 9.162, -5.399], [-4.319, 4.581, -5.399], [-6.478, 9.162, -5.399], [-4.319, 10.689, -5.399], [-2.16, 3.054, -5.399], [0.0, 4.581, -5.399], [-4.319, 6.108, -3.239], [-2.16, 7.635, -3.239], [-8.638, 6.108, -3.239], [-6.478, 7.635, -3.239], [0.0, 6.108, -3.239], [-2.16, 1.527, -3.239], [-2.16, 9.162, -1.08], [-4.319, 4.581, -1.08], [-6.478, 9.162, -1.08], [-4.319, 10.689, -1.08], [-2.16, 3.054, -1.08], [0.0, 4.581, -1.08], [-4.319, 6.108, 1.08], [-2.16, 7.635, 1.08], [-8.638, 6.108, 1.08], [-6.478, 7.635, 1.08], [0.0, 6.108, 1.08], [-2.16, 1.527, 1.08], [-2.16, 9.162, 3.239], [-4.319, 4.581, 3.239], [-6.478, 9.162, 3.239], [-4.319, 10.689, 3.239], [-2.16, 3.054, 3.239], [0.0, 4.581, 3.239], [-4.319, 6.108, 5.399], [-2.16, 7.635, 5.399], [-8.638, 6.108, 5.399], [-6.478, 7.635, 5.399], [0.0, 6.108, 5.399], [-2.16, 1.527, 5.399], [-4.325, 4.537, 7.51], [2.141, 3.074, 7.529], [-2.126, 3.068, 7.538], [-2.182, 9.146, 7.573], [0.009, 4.626, 7.592], [-4.327, 10.689, 7.585], [-4.339, 6.103, 9.607], [-6.505, 7.612, 9.662], [0.027, 6.182, 9.747], [-2.112, 1.574, 9.717], [4.302, 6.081, 9.769], [-2.19, 7.617, 9.752], [-4.412, 4.428, 11.65], [2.109, 3.066, 11.77], [-2.091, 3.2, 11.801], [0.066, 4.801, 12.029], [-4.311, 10.679, 12.0], [-2.242, 8.94, 12.048], [-4.358, 5.998, 13.691], [-6.85, 7.256, 13.804], [0.171, 6.42, 13.881], [-4.377, 11.722, 14.233], [-1.664, 1.695, 14.138], [-2.333, 7.636, 14.397], [-4.452, 9.145, 14.907], [-0.193, 8.804, 14.73], [1.905, 4.907, 14.768], [1.668, 2.603, 15.788], [-1.272, 5.322, 15.536], [-6.024, 6.235, 16.2], [-3.538, 5.957, 16.324], [-0.973, 2.961, 16.401], [-0.913, 9.887, 16.938], [3.102, 6.367, 16.729], [-2.7, 8.242, 16.982], [-3.47, 10.808, 16.994], [0.844, 7.787, 16.816], [0.773, 4.912, 17.055], [-5.105, 8.074, 17.804], [-1.398, 6.345, 18.117], [-2.737, 4.028, 17.79], [-7.844, 7.401, 17.91], [2.968, 4.318, 18.288], [-0.306, 8.621, 19.081], [-2.489, 10.371, 19.258], [-0.136, 4.242, 19.289], [2.147, 7.059, 18.951], [-3.793, 6.39, 19.097], [-2.264, 7.853, 20.573], [-0.127, 1.875, 20.178], [2.196, 4.942, 20.6], [-4.729, 4.627, 20.682], [0.055, 6.533, 20.437], [-6.382, 6.721, 19.995], [-2.399, 3.336, 20.253], [-4.51, 9.226, 20.362], [-4.072, 11.761, 21.185], [-2.176, 5.512, 21.781], [-0.127, 4.071, 21.972], [-2.659, 10.158, 22.409], [2.082, 7.194, 21.772], [-4.562, 6.964, 21.81], [-0.415, 8.882, 22.46], [1.912, 2.583, 21.779], [-0.022, 6.536, 23.249], [-6.329, 6.513, 23.702], [-4.852, 8.895, 23.485], [-2.264, 3.086, 23.33], [1.878, 4.721, 23.709], [-4.05, 5.041, 23.597], [-0.138, 1.399, 23.1], [-2.507, 7.538, 23.4], [-1.776, 10.299, 24.867], [-0.289, 3.845, 24.878]]}, "structure_relaxed_in_r2scan": {"lattice_angstrom": [[4.319, 6.108, 0.0], [-8.638, 6.108, 0.0], [0.962, -5.448, 44.086]], "species": ["Ga", "Ga", "Ga", "Ga", "Ga", "Ga", "Pt", "Pt", "Pt", "Pt", "Pt", "Pt", "Pt", "Pt", "Ga", "In", "Pt", "In", "As", "Ga", "Ga", "Pt", "Pt", "In", "Pt", "As", "As", "Pt", "In", "In", "As", "In", "As", "As", "As", "As", "In", "In", "As", "In", "In", "In", "As", "As", "In", "As", "In", "As", "In", "As", "In", "As", "In", "As", "In", "As", "In", "As", "In", "As", "In", "As", "In", "As", "In", "As", "In", "As", "In", "As", "In", "As", "In", "As", "In", "As", "In", "As", "In", "As", "In", "As", "As", "In", "In", "In", "As", "As", "In", "As", "In", "As", "In", "As", "As", "In", "In", "As", "As", "In", "In", "As", "Pt", "Pt", "In", "Pt", "In", "As", "Ga", "Pt", "Ga", "Ga", "Pt", "Pt", "Pt", "Pt", "Ga", "Pt", "Pt", "Pt", "Pt", "Pt", "Ga", "Ga", "Ga", "Ga", "Ga", "Ga", "Ga", "Ga", "Pt", "Pt", "Pt", "Pt", "Pt", "Pt", "Pt", "Pt", "Ga", "Ga", "Pt", "Pt", "Ga", "Ga", "Ga", "Ga", "Pt", "Pt", "Pt", "Pt", "Pt", "Pt", "Pt", "Pt", "Ga", "Ga"], "cartesian_positions_angstrom": [[3.489, 6.406, -18.898], [-0.912, 4.584, -19.809], [-3.298, 6.396, -19.383], [1.43, 8.599, -18.443], [-6.46, 6.137, -18.662], [-4.211, 9.104, -18.454], [-0.296, 6.876, -18.303], [-0.471, 2.861, -17.816], [-2.342, 4.923, -17.611], [-4.478, 6.8, -17.257], [2.198, 5.868, -16.858], [-6.301, 8.818, -16.978], [-2.425, 10.254, -17.048], [-8.018, 6.655, -16.723], [-0.021, 10.498, -16.231], [-2.021, 7.618, -16.292], [0.714, 8.085, -16.042], [-0.126, 4.926, -16.057], [-4.76, 10.45, -15.954], [-1.225, 1.702, -15.396], [-6.461, 7.03, -14.814], [-4.016, 6.516, -14.567], [-5.795, 4.496, -14.123], [-3.705, 2.918, -13.598], [-5.388, 9.388, -13.776], [-2.962, 8.646, -13.67], [0.802, 4.042, -13.736], [0.149, 1.644, -13.307], [-4.245, 11.394, -12.43], [-4.646, 5.884, -11.96], [-2.033, 1.73, -11.967], [0.258, 5.982, -11.925], [-2.228, 7.281, -11.738], [-6.356, 7.967, -11.918], [-4.373, 4.486, -9.72], [-4.239, 10.705, -9.803], [-2.12, 3.083, -9.695], [-2.187, 9.028, -9.694], [0.014, 4.652, -9.648], [2.184, 3.157, -9.634], [-4.344, 6.062, -7.586], [-4.28, 12.205, -7.597], [2.199, 7.64, -7.555], [-2.187, 7.588, -7.505], [0.017, 6.155, -7.509], [-6.46, 7.643, -7.554], [-2.16, 9.162, -5.399], [-4.319, 4.581, -5.399], [-6.478, 9.162, -5.399], [-4.319, 10.689, -5.399], [-2.16, 3.054, -5.399], [0.0, 4.581, -5.399], [-4.319, 6.108, -3.239], [-2.16, 7.635, -3.239], [-8.638, 6.108, -3.239], [-6.478, 7.635, -3.239], [0.0, 6.108, -3.239], [-2.16, 1.527, -3.239], [-2.16, 9.162, -1.08], [-4.319, 4.581, -1.08], [-6.478, 9.162, -1.08], [-4.319, 10.689, -1.08], [-2.16, 3.054, -1.08], [0.0, 4.581, -1.08], [-4.319, 6.108, 1.08], [-2.16, 7.635, 1.08], [-8.638, 6.108, 1.08], [-6.478, 7.635, 1.08], [0.0, 6.108, 1.08], [-2.16, 1.527, 1.08], [-2.16, 9.162, 3.239], [-4.319, 4.581, 3.239], [-6.478, 9.162, 3.239], [-4.319, 10.689, 3.239], [-2.16, 3.054, 3.239], [0.0, 4.581, 3.239], [-4.319, 6.108, 5.399], [-2.16, 7.635, 5.399], [-8.638, 6.108, 5.399], [-6.478, 7.635, 5.399], [0.0, 6.108, 5.399], [-2.16, 1.527, 5.399], [-4.326, 4.546, 7.508], [2.147, 3.079, 7.527], [-2.125, 3.078, 7.539], [-2.182, 9.149, 7.574], [0.014, 4.636, 7.594], [-4.324, 10.7, 7.578], [-4.338, 6.1, 9.622], [-6.497, 7.627, 9.643], [0.043, 6.204, 9.758], [-2.099, 1.608, 9.716], [4.303, 6.099, 9.766], [-2.189, 7.619, 9.729], [-4.393, 4.433, 11.66], [2.081, 3.095, 11.748], [-2.057, 3.204, 11.846], [0.077, 4.841, 12.044], [-4.311, 10.677, 11.954], [-2.246, 8.949, 12.041], [-4.377, 6.001, 13.7], [-6.835, 7.282, 13.708], [0.22, 6.407, 13.943], [-4.314, 11.71, 14.196], [-1.643, 1.674, 14.173], [-2.312, 7.626, 14.371], [-4.438, 9.118, 14.908], [-0.192, 8.825, 14.715], [1.965, 4.902, 14.832], [1.668, 2.559, 15.739], [-1.27, 5.333, 15.584], [-6.071, 6.21, 16.267], [-3.569, 5.966, 16.308], [-0.942, 2.976, 16.395], [-0.898, 9.88, 16.918], [3.168, 6.353, 16.757], [-2.67, 8.212, 16.969], [-3.467, 10.709, 17.02], [0.874, 7.754, 16.73], [0.815, 4.9, 17.099], [-5.089, 8.103, 17.792], [-1.442, 6.286, 18.136], [-2.754, 3.986, 17.767], [-7.839, 7.499, 17.946], [3.002, 4.324, 18.36], [-0.327, 8.582, 19.024], [-2.49, 10.349, 19.291], [-0.186, 4.233, 19.318], [2.118, 7.019, 18.927], [-3.798, 6.409, 19.1], [-2.249, 7.874, 20.585], [-0.16, 1.871, 20.199], [2.18, 4.934, 20.657], [-4.734, 4.65, 20.683], [0.06, 6.533, 20.434], [-6.401, 6.72, 19.966], [-2.461, 3.283, 20.248], [-4.511, 9.235, 20.446], [-4.07, 11.777, 21.212], [-2.196, 5.5, 21.77], [-0.175, 4.065, 21.99], [-2.629, 10.157, 22.445], [2.097, 7.189, 21.776], [-4.564, 6.96, 21.804], [-0.401, 8.879, 22.436], [1.882, 2.56, 21.805], [-0.025, 6.557, 23.235], [-6.322, 6.523, 23.688], [-4.857, 8.916, 23.51], [-2.284, 3.054, 23.372], [1.83, 4.692, 23.733], [-4.069, 5.033, 23.602], [-0.149, 1.377, 23.141], [-2.528, 7.528, 23.389], [-1.778, 10.324, 24.902], [-0.316, 3.814, 24.906]]}}], "notes_on_the_results": {"notes": ["at electron barriers under 0.11 eV the Fermi level is inside r²SCAN's own conduction band, whose electrons may hold the barrier up", "in 1 of its 3 cells the two crystals have mixed, so the interface isn't abrupt: the barrier there is that of the mixed layer found, and not of the contact's own crystal and face, and the interface energy includes the heat of that reaction, as far as this thin cell and short search let it go", "the search could add or remove atoms at the chemical potentials given, as if from a reservoir, and the interface energy includes what that gained; had the two crystals been their only source, with pure elements left over, the same cells would give 0.76 J/m², or less if those elements reacted in turn"]}, "run_times": ["structure search with the learned potential PET-MAD, 3 runs (143 to 156 atoms): 914 to 1,114 s each on 16 vCPUs (AMD EPYC).", "r²SCAN relaxation in our DFT code, 3 runs (143 to 156 atoms): 219 to 299 s each on 16 vCPUs (AMD EPYC).", "r²SCAN single point in our DFT code (153 atoms): 860 s on 60 vCPUs (Intel Xeon).", "r²SCAN single point in our DFT code, 2 runs (143 to 156 atoms): 179 to 306 s each on 60 vCPUs (AMD EPYC)."]}